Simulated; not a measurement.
{"formula": "EuYRh2B2N2", "space_group": "P4mm", "property": "magnetic ground state among collinear orders", "method": {"name": "r²SCAN", "program": "dft", "known_error": "On compounds whose moments are Eu's in our tests, it told rightly whether a magnet has a net moment or is an antiferromagnet in 40 of 65, gave a net moment to 25 of the 51 antiferromagnets, and gave moments to all 6 that have no magnetic order. Its competing phases and elements may have used any of our builds. Put on one zero, their energies agreed within 0.13 meV per atom in nine of ten, but about one magnetic run in fifty ended in another state."}, "notes": ["The moments are spins alone, and a site's is that within a sphere whose radius is about 0.4 of its atom's shortest bond.", "A label such as N2 counts that element's sites, in the structure's order.", "The polarisation is averaged over about 0.1 eV.", "Eu's filled 4f levels lie too high, and can add states of one spin at the Fermi level, so the polarisation may be far too large.", "r²SCAN puts Eu's filled 4f levels too high, which narrows the gap of a compound of divalent Eu or closes it, and its volume can be 5% too small. It also binds trivalent Eu too weakly, by about 0.6 eV for each Eu atom beyond its usual error, in our test against measurement.", "r²SCAN can choose the wrong magnetic order in a metal."], "caution": "Some of these results are doubtful; see the notes after them.", "values": {"magnetic_order": "ferromagnetic", "kind_of_order_is_decided_in_this_method": false, "net_moment_μB_per_formula_unit": 6.71, "magnetisation_T": 0.75, "site_moments_μB": {"Eu": 6.4, "N2": -0.05}, "spin_polarisation_at_fermi_level_percent": 65, "list_of_orders": [{"order": "parallel spins", "energy_meV_per_magnetic_atom": 0}, {"order": "spins opposed in half of the Eu–Eu pairs at 3.75 Å, all at 5.30 Å and none at 7.44 Å", "energy_meV_per_magnetic_atom": 3.8}, {"order": "spins opposed in half of the Eu–Eu pairs at 3.75 Å, half at 5.30 Å and half at 7.44 Å", "energy_meV_per_magnetic_atom": 8.6}, {"order": "spins opposed in all of the Eu–Eu pairs at 3.75 Å, none at 5.30 Å and all at 7.44 Å", "energy_meV_per_magnetic_atom": 9.0}]}, "structure": {"cell": {"a": 3.747, "c": 7.438}, "sites": [["Eu", "1a", 0, 0, 0], ["Y", "1b", 0.5, 0.5, 0.3311], ["Rh", "2c", 0.5, 0, 0.6651], ["B", "1a", 0, 0, 0.5159], ["B", "1b", 0.5, 0.5, 0.8236], ["N", "1a", 0, 0, 0.3205], ["N", "1b", 0.5, 0.5, 0.0184]], "relaxed_in": "r²SCAN", "starting_structure": "a calculated one from the Open Quantum Materials Database"}, "ground_state": {"method": "r²SCAN", "program": "dft", "energy_above_hull_meV_per_atom": 5}, "notes_on_the_results": {"notes": ["By their coarse meshes of k-points, the list's energies can be several meV off.", "The magnetic order is undecided, since the lowest states are too close to rank with confidence. One of them has opposed spins and no net moment, and the values are for another. The pairs that N bridges at over 140° are Eu–N–Eu at 5.30 Å (174°).", "This is the lowest state found from seven collinear starts. The list's distances and energies, per Eu, are from rougher runs with fewer k-points, on the structure relaxed from parallel spins. With the full k-points, and relaxed only where that promised a gain, the best other state lies 2.1 meV per Eu higher. The list leaves out further states, from +9.2 up."]}}